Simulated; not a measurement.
{"formula": "Sr2GaSbO6", "space_group": "I4/m", "property": "dielectric response", "method": {"name": "r²SCAN perturbation theory, at 0 K", "program": "dft", "known_error": "In our tests against measurements, in r²SCAN, electronic permittivities of main-group and closed-shell compounds were typically 4% too high (65 crystals), and static ones under 20 were 4% off (85, mostly measured at room temperature)."}, "notes": ["The indices and the reflectance, at normal incidence, hold well below the gap and above the vibrations, and the polarisability is by Clausius and Mossotti's relation. A single permittivity is a mean over directions, and the single index and the reflectance follow from the mean electronic permittivity. The principal indices are listed lowest first, and the birefringence is their spread.", "Tensors have x along a and y in the plane of a and b, and a Born tensor is that of the atom at its site's listed position, with a row for each direction of the field. An element's sites are numbered in the structure's order.", "The listed frequencies are harmonic, at Γ and transverse, with each degenerate set given once. Stability away from Γ wasn't calculated.", "The values leave out spin–orbit coupling.", "The remaining notes are on the crystal's structure and ground state.", "The gap in r²SCAN is typically 20 to 30% too narrow, by our tests."], "caution": "Some of these results are doubtful; see the notes after them.", "values": {"static_permittivity": 17.5, "electronic_permittivity": 3.99, "ionic_permittivity": 13.5, "refractive_index": 2.0, "principal_refractive_indices": [1.994, 1.994, 2.001], "birefringence": 0.007, "reflectance_below_the_gap": 0.111, "electronic_polarisability_Å3_per_formula_unit": 14.5, "static_permittivity_tensor": [[17.6, 0, 0], [0, 17.6, 0], [0, 0, 17.3]], "electronic_permittivity_tensor": [[3.98, 0, 0], [0, 3.98, 0], [0, 0, 4.01]], "born_charges_e": [{"site": "Sr", "mean": 2.53, "tensor": [[2.49, -0.02, 0], [0.02, 2.49, 0], [0, 0, 2.62]]}, {"site": "Ga", "mean": 3.79, "tensor": [[3.76, 0.22, 0], [-0.22, 3.76, 0], [0, 0, 3.84]]}, {"site": "Sb", "mean": 4.67, "tensor": [[4.66, -0.24, 0], [0.24, 4.66, 0], [0, 0, 4.68]]}, {"site": "O1", "mean": -2.26, "tensor": [[-1.77, -0.01, 0], [0.01, -1.77, 0], [0, 0, -3.23]]}, {"site": "O2", "mean": -2.25, "tensor": [[-2.49, -0.67, 0], [-0.7, -2.43, 0], [0, 0, -1.82]]}], "infrared_active_frequencies_cm-1": [150, 168, 240, 249, 269, 326, 330, 644, 656], "permittivity_that_each_adds": [3.6, 1.06, 2.38, 3.32, 0.51, 0.7, 1.08, 0.29, 0.57], "other_optical_frequencies_cm-1": [23, 147, 153, 177, 284, 402, 413, 494, 505, 784], "highest_polar_longitudinal_frequency_cm-1": 754}, "measured": ["Measured on Sr2GaSbO6 (tetragonal): static permittivity 12.7 (at 1 MHz)."], "structure": {"cell": {"a": 5.535, "c": 7.961}, "sites": [["Sr", "4d", 0, 0.5, 0.25], ["Ga", "2a", 0, 0, 0], ["Sb", "2b", 0, 0, 0.5], ["O", "4e", 0, 0, 0.2513], ["O", "8h", 0.2151, 0.2847, 0]], "relaxed_in": "r²SCAN", "starting_structure": "a calculated one from the Materials Project"}, "ground_state": {"method": "r²SCAN", "program": "dft", "energy_above_hull_meV_per_atom": 0, "magnetic_order": "none"}, "notes_on_the_results": {"notes": ["Of the 13.5 that the ions add to the mean permittivity, 3.60 comes from the vibration at 150 cm⁻¹ (kinetic energy 62% Sr, 17% O and 15% Sb), 3.32 from that at 249 cm⁻¹ (51% Ga and 47% O) and 2.38 from that at 240 cm⁻¹ (65% Ga and 33% O). The polar vibrations' mean frequency, weighted by what each adds and taken over inverse squares, is 206 cm⁻¹.", "The lowest optical vibration's kinetic energy is 97% O, and the highest one's 100% O.", "The lowest vibration at Γ, at 23 cm⁻¹, is too near zero to tell whether the crystal would distort.", "The structure's symmetry forbids piezoelectricity."]}, "run_times": {"this_property": ["r²SCAN DFPT Γ-point phonons, permittivity and Born charges with their ground state (10 atoms, 5×5×5 k-mesh, 5×5×5 k-mesh for the density and further k-points of its own for the field's response): 45 s on 4 vCPUs (AMD EPYC 9R45)."]}}